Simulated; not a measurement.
{"title": "Diffusion of Si through TaC, by C vacancies", "series": ["Guests in TaC, on the C site", "Si in conducting carbides, on a non-metal's site"], "method": "Plane-wave PAW DFT in our DFT code, in a neutral periodic cell of the ideal crystal, of fixed size, at 0 K, with no zero-point energy or spin–orbit coupling. The learned potential PET-OMat-S 1.0 proposed starting structures, and gives none of the values. r²SCAN relaxed them with quicker settings: a 2×2×2 k-mesh, a smearing of 0.2 eV, coarser grids, larger cores for a host's late metals, and plane waves that fade out around 390 eV. r²SCAN's energies are single points at those structures, on a 5×5×5 mesh (interpolated from a coarser one) with that cutoff at 390 eV and a search for lower electronic and magnetic states, and are extrapolated from a smearing of 0.1 eV to none. PBEsol, RPBE and optB86b-vdW gave single points on the coarse mesh, with spin only where r²SCAN has moments and with those structures stretched to each one's own lattice, and take r²SCAN's correction for the mesh. HSE06 did likewise at r²SCAN's lattice, for r²SCAN's lowest form and highest saddle alone, though a hybrid on so coarse a mesh is unreliable in a conductor. Tantalum has 13 valence electrons.", "search": "The potential found 9 forms and tried 64 paths between them. r²SCAN then made 10 relaxations, screened the saddles that could matter by single points, and made 3 climbing-image elastic bands, from bent starts. No saddle's vibrations were calculated. The search allows one vacancy, within 5.7 Å of the guest, and at most one host atom on a wrong site, so it leaves out clusters of vacancies. This is diffusion through the perfect lattice, while in a real film grain boundaries are often much faster.", "definitions": "The migration barrier is the highest saddle of the lowest path found on which the guest can travel without end, over the defect's lowest form. The pair has to travel as a whole, so the vacancy must also get round the guest, or leave it and come back. A binding energy is positive where the two attract. The activation energies are the highest saddle over the lone guest on its site, with and without the cost of making the vacancy, and hold at low temperature while few guests are paired. But where a vacancy costs less than the binding energy, most guests on these sites are paired in equilibrium, so the one with equilibrium vacancies counts from the pair, and equals the migration barrier. Clusters aren't allowed for. A guest that prefers another sort of site has to pay that difference too. A removed host atom goes to a reservoir at either of two limits. Each is where the host meets that pure element (body-centred cubic Ta; diamond) or, if that comes first, where the other element's vacancies cost nothing. Each method has its own limits, which are named as in r²SCAN. These are outer bounds, which ignore antisites, the host's other compounds and any that the guest would form. A relaxation volume is by how much the defect would swell a free crystal, and directions are on the conventional cell's three axes.", "known_errors": "Against measurements, the main method's activation energies with equilibrium vacancies, taken at a pure element's chemical potential or midway between the two and not at these records' narrower limits, were 51% off on average (2.25 eV, and at worst 101% too high, for Mo in MoSi₂) for 10 cases in TiC, ZrC, NbC, NiAl, MoSi₂, TiSi₂, CoSi₂ and TiN, and 9 were too high. That misses our mark for the values. The other functionals erred alike. The cell's size and the search's limits explain a part. The rest, which wasn't tested, is probably that real samples are off stoichiometry, and diffuse by clusters of defects or along boundaries. So diffusion in a real film may be many decades faster. The barrier wasn't checked apart from the other terms. In tests, a final mesh 1.6 times as dense moved 9 barriers by 0.01 eV on average (0.4% of their size, and 0.03 eV at most), and 21 vacancies' formation energies by 0.03 eV on average (1.4% of their size, and 0.13 eV at most). Cells of twice the size moved 14 barriers by 0.09 eV on average (3.0% of their size, and 0.39 eV at most), and 12 vacancies' formation energies by 0.07 eV on average (2.3% of their size, and 0.29 eV at most). VASP in our DFT code's place moved 7 barriers by 0.01 eV on average (0.3% of their size, and 0.02 eV at most), and 4 vacancies' formation energies by 0.01 eV on average (0.3% of their size, and 0.02 eV at most). The search can miss a lower path or form. Of 53 routes that a test searched again, twice as hard and with other potentials, 4 ended with a saddle or a resting form over 0.1 eV lower, and 2 with one that much higher, by up to 23% of the barrier. Binding energies are less sure in proportion. The denser mesh moved 7 of them by 0.03 eV on average (9% of their size, and 0.06 eV at most), and the larger cells moved 10 by 0.04 eV (10%, and 0.14 eV at most).", "host": {"name": "TaC", "structure": "rock salt", "space_group": "Fm-3m (225)", "r²SCAN lattice constants, Å": [4.462, 4.462, 4.462], "r²SCAN bulk modulus, GPa": 336, "supercell": "128 sites, at least 12.62 Å from their images", "formation energy, eV per atom": {"r²SCAN": -0.74, "PBEsol": -0.68, "RPBE": -0.65, "optB86b-vdW": -0.7}, "r²SCAN mean Bader charges, e": {"Ta": 2.01, "C": -2.01}, "r²SCAN chemical potentials, in eV from the pure elements'": {"Ta-rich (where C vacancies cost nothing)": {"Ta": -0.85, "C": -0.63}, "C-rich": {"Ta": -1.48, "C": 0.0}}}, "values": {"migration barrier, eV": {"r²SCAN": 3.3, "PBEsol": 3.2, "RPBE": 3.11, "optB86b-vdW": 3.3, "HSE06": 3.33}, "vacancy's formation energy, eV": {"against pure C": {"r²SCAN": 0.63, "PBEsol": 0.43, "RPBE": 0.42, "optB86b-vdW": 0.6}, "Ta-rich (where C vacancies cost nothing)": {"r²SCAN": 0.0, "PBEsol": 0.0, "RPBE": 0.0, "optB86b-vdW": 0.0}, "C-rich": {"r²SCAN": 0.63, "PBEsol": 0.43, "RPBE": 0.42, "optB86b-vdW": 0.6}}, "activation energy with equilibrium vacancies, eV": {"Ta-rich (where C vacancies cost nothing)": {"r²SCAN": 3.3, "PBEsol": 3.2, "RPBE": 3.11, "optB86b-vdW": 3.3}, "C-rich": {"r²SCAN": 3.79, "PBEsol": 3.5, "RPBE": 3.4, "optB86b-vdW": 3.73}}, "binding energy of the lowest pair, eV": {"r²SCAN": 0.14, "PBEsol": 0.13, "RPBE": 0.12, "optB86b-vdW": 0.16}, "activation energy at a fixed concentration of vacancies, eV": {"r²SCAN": 3.16, "PBEsol": 3.07, "RPBE": 2.99, "optB86b-vdW": 3.14}, "r²SCAN binding energy of a pair 5.46 Å apart, eV": 0.02, "the path's highest hop that moves the guest": {"in which": "the guest moves 3.02 Å", "its top over the lowest pair, eV": {"r²SCAN": 3.3, "PBEsol": 3.2, "RPBE": 3.11, "optB86b-vdW": 3.3, "HSE06": 3.33}}, "directions": "That barrier is for travel in all three dimensions.", "agreement": "r²SCAN, PBEsol, RPBE and optB86b-vdW put the migration barrier from 3.11 to 3.30 eV, a spread of 6% of r²SCAN's value."}, "rates": {"about": "Each is log₁₀ of a rate in s⁻¹, as ν exp(−E/kT) with that functional's energy. ν is 7.7 THz, the frequency in a sine-shaped well of the limiting hop's r²SCAN height, length and mass. That leaves out the entropy and the number of equivalent hops, which can add two or more decades, and an error of 0.1 eV is 0.75 decades at 400 °C.", "one pair's passages over the highest saddle": {"100 °C": {"r²SCAN": -31.7, "PBEsol": -30.3, "RPBE": -29.2, "optB86b-vdW": -31.6}, "400 °C": {"r²SCAN": -11.8, "PBEsol": -11.1, "RPBE": -10.4, "optB86b-vdW": -11.8}, "800 °C": {"r²SCAN": -2.6, "PBEsol": -2.1, "RPBE": -1.7, "optB86b-vdW": -2.6}}}, "the lowest form, in r²SCAN": {"form": "The guest is on a site of C, 0.04 Å from its centre. Empty site: C (4.4 Å from the guest).", "guest's nearest atoms' distances, Å": {"Ta": [2.36, 2.4, 2.4, 2.4, 2.41, 2.43]}, "guest's Bader charge, e": -0.99, "guest's Bader volume, Å³": 14.8, "guest's moment, μB": 0.0, "relaxation volume, Å³": 8.6, "atoms around the guest (x y z from it, Å)": "Ta 2.36 0.00 0.00; Ta -0.04 2.40 -0.01; Ta -0.04 -0.01 2.40; Ta -0.03 0.00 -2.40; Ta -0.03 -2.41 0.00; Ta -2.43 0.00 0.00; C 2.20 2.24 0.00; C 2.20 0.00 2.24; C 2.20 -2.24 0.00; C 2.20 0.00 -2.24; C -0.04 2.24 2.24; C -0.04 -2.24 -2.24; C -0.04 2.24 -2.24; C -0.04 -2.24 2.24; C -2.28 0.00 -2.25; C -2.28 -2.25 0.00; C -2.28 2.25 0.00; C -2.28 0.00 2.25"}, "the highest saddle, in r²SCAN": {"on a hop in which": "the guest moves 3.02 Å", "guest's nearest atoms' distances, Å": {"C": [1.96, 1.96], "Ta": [2.28, 2.28, 2.37, 2.4]}, "guest's Bader charge, e": 0.8, "guest's Bader volume, Å³": 11.2, "guest's moment, μB": 0.0, "relaxation volume, Å³": 14.5, "atoms around the guest (x y z from it, Å)": "C -1.25 -1.03 1.11; C -1.25 1.11 -1.03; Ta 1.10 -1.37 1.45; Ta 1.10 1.45 -1.37; Ta -1.55 -1.26 -1.27; Ta -1.52 1.32 1.31; Ta 3.20 -1.07 -1.07; C 3.18 -1.08 1.17"}, "path": {"about": "Energies here are r²SCAN's with the quicker settings, over form A, which is the lowest with the final ones. These hops can be repeated without end, and each round advances the guest by 1.58 Å along [1 0 1] on average.", "forms": {"A": {"energy, eV": 0.0, "form": "The guest is on a site of C, 0.04 Å from its centre. Empty site: C (4.4 Å from the guest)."}, "B": {"energy, eV": 0.03, "form": "The guest is on a site of C, 0.07 Å from its centre. Empty site: C (3.1 Å from the guest)."}, "C": {"energy, eV": 2.26, "form": "The guest is on a site of C, 0.11 Å from its centre. Empty or shared sites: C (3.1 Å from the guest), C (3.1 Å from the guest). An atom of C lies off the sites, 1.78 Å from the guest."}}, "hops": [{"from": "B", "to": "C", "in which": "an atom of C moves 1.86 Å", "top, eV": 2.52}, {"from": "C", "to": "B", "in which": "an atom of C moves 1.86 Å", "top, eV": 2.52}, {"from": "B", "to": "B", "in which": "the guest moves 3.02 Å", "top, eV": 3.14}]}, "run_times": ["r²SCAN relaxation of the perfect supercell, in our DFT code (128 atoms): 65 s on 16 vCPUs (AMD EPYC).", "r²SCAN single points at the full cutoff, on the fine mesh with a search for lower electronic states, and on the coarse mesh, in our DFT code, 6 runs (127 to 128 atoms): 605 to 856 s each on 16 vCPUs (AMD EPYC).", "single points in PBEsol, RPBE, optB86b-vdW, in our DFT code, 4 runs (127 to 128 atoms): 100 to 520 s each on 8 vCPUs (AMD EPYC).", "relaxations of a reference crystal or molecule in each functional, in our DFT code, 8 runs (1 to 8 atoms): 4 to 12 s each on 8 vCPUs (AMD EPYC).", "a search for forms and paths with the learned potential PET-OMat-S 1.0, which only proposes structures (127 atoms): 677 s on 8 vCPUs (Intel Xeon).", "a stretch of the search for the lowest path, which is many r²SCAN relaxations and elastic bands, in our DFT code (127 atoms): 1,549 s on 16 vCPUs (AMD EPYC).", "r²SCAN single points at the full cutoff, on the fine mesh with a search for lower electronic states, and on the coarse mesh, in our DFT code (127 atoms): 26 s on one H100.", "single points in HSE06, in our DFT code (127 atoms): 46 s on one H200.", "a search for single sites' forms with the learned potential PET-OMat-S 1.0, which only proposes structures, 2 runs (127 to 128 atoms): 56 to 240 s each on 4 vCPUs (AMD EPYC, Intel Xeon).", "r²SCAN relaxations of one site, in our DFT code, 2 runs (127 to 128 atoms): 63 to 100 s each on 8 vCPUs (AMD EPYC)."]}